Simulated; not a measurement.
{"formula": "C10H12S4", "space_group": "P-1", "property": "lattice thermal conductivity", "of": {"temperature_K": 300}, "method": {"name": "the phonons' Boltzmann equation with three-phonon, four-phonon and isotope scattering, and wave-like tunnelling between branches, on forces from r²SCAN+rVV10", "program": "The DFT code, phono3py 4.13 and FourPhonon 1.3, with our own scripts for the force constants", "known_error": "In our tests near 300 K, some in PBEsol, crystals that were too anharmonic for this method or had imaginary modes came out at 0.3 to 4 times the measured value."}, "notes": ["An element's sites are numbered in the order in which the structure lists them.", "Wavevectors q are in the reciprocal axes of the conventional cell."], "caution": "Some of these results are doubtful; see the notes after them.", "values": {"conductivity_W_per_m_K": null}, "structure": {"cell": {"a": 5.945, "b": 6.604, "c": 7.619, "alpha": 106.43, "beta": 102.83, "gamma": 97.73}, "sites": [["C", "2i", 0.0064, 0.0695, 0.2575], ["C", "2i", 0.0444, 0.1428, 0.7671], ["C", "2i", 0.1569, 0.7988, 0.8098], ["C", "2i", 0.2726, 0.2984, 0.8735], ["C", "2i", 0.3935, 0.9908, 0.4401], ["H", "2i", 0.1126, 0.749, 0.9255], ["H", "2i", 0.1489, 0.6537, 0.6935], ["H", "2i", 0.2541, 0.4189, 0.9992], ["H", "2i", 0.3385, 0.8901, 0.8604], ["H", "2i", 0.3345, 0.3847, 0.7844], ["H", "2i", 0.4085, 0.2158, 0.9213], ["S", "2i", 0.1862, 0.7462, 0.3299], ["S", "2i", 0.2972, 0.2095, 0.3818]], "relaxed_in": "r²SCAN+rVV10", "starting_structure": "a measured one from the Crystallography Open Database"}, "ground_state": {"method": "r²SCAN+rVV10", "program": "dft", "energy_above_hull_meV_per_atom": 149, "magnetic_order": "none"}, "notes_on_the_results": {"notes": ["The conductivity isn't settled, since at 300 K the calculated widths of its phonons are on average 72.8% of their frequencies, counting none as over 100%, and we trust this perturbation theory only up to 8%. Without four-phonon scattering, whose calculated rates are unsure once they are so high, the mean width would be 14.1%. The fitted force constants give no imaginary phonon.", "Much of the heat would pass by tunnelling between modes, which this method overestimates in a crystal of weakly bound layers, chains or molecules. The solution itself came to 3.65 W/(m K), as a mean over directions. That and the figures below may be far off, and count as no values. In our tests, crystals that were too anharmonic mostly came out at 0.4 to 0.9 times their measured conductivities, but CuI at 4 times. The force constants were fitted to the forces in 142 randomly displaced supercells, with Born charges found by perturbation theory with r²SCAN.", "By direction, the solution came to 3.18 W/(m K) along a, 4.35 along b and 3.51 along c, and its principal values are 2.96, 3.50 and 4.50. The lowest lies 26° from the normal to b and c. The lowest isn't settled, since much of it is tunnelling between modes, which this method overestimates across weakly bound layers or chains. The middle principal value, 3.50, may be too high, since 100% of it is tunnelling between modes, which this method overestimates across weakly bound chains or molecules.", "The heat capacity is 1.66 MJ/(m³ K). In displacements as large as classical thermal motion's, the cubic forces are 13% of the harmonic ones. The strongest bonds set that figure, which says little of a loosely held atom. Over all the modes, most of which carry little heat, the phonons' widths are on average 72.8% of their frequencies, and would be 14.1% without four-phonon scattering. Four-phonon collisions make 78% of the scattering of those that carry the heat.", "Half of the heat is carried by phonons below 42 cm⁻¹, and nine tenths below 493, in a spectrum that reaches 3136 and whose widest gap runs from 1657 to 3000. Half is carried by free paths of over 0.18 nm, in modes that hold 2.0% of the heat capacity. Half is carried by phonons that are faster than 2.3 km/s, and half by those that live longer than 0.10 ps. These medians follow whichever modes still carry the heat, so more scattering can raise them.", "By frequency, in steps of 100 cm⁻¹ from zero, the shares of the heat are 68, 1, 4, 1, 16 and 8%, with 1% above 600. By branch, counted from the lowest at each wavevector, the first 6 carry 28, 19, 15, 3, 2 and 0%, and the other 72 together 32%.", "These are the 8 modes with the largest shares of the heat on this mesh of 245 wavevectors, each with its number of equivalent wavevectors, its frequency, speed and lifetime, and their joint share: branch 1 at q = (0, 1/7, 0), ×2, 10 cm⁻¹, 2.7 km/s, 0.68 ps, 10.5%; branch 3 at q = (0, 1/7, 0), ×2, 31 cm⁻¹, 3.8 km/s, 0.13 ps, 4.2%; branch 2 at q = (0, 1/7, 0), ×2, 22 cm⁻¹, 2.8 km/s, 0.25 ps, 4.0%; branch 1 at q = (1/7, −1/7, 1/5), ×2, 25 cm⁻¹, 2.3 km/s, 0.28 ps, 3.0%; branch 3 at q = (1/7, 0, 0), ×2, 46 cm⁻¹, 4.3 km/s, 0.05 ps, 2.4%; branch 2 at q = (1/7, 0, −1/5), ×2, 25 cm⁻¹, 4.6 km/s, 0.03 ps, 1.6%; branch 3 at q = (0, 0, 1/5), ×2, 33 cm⁻¹, 3.2 km/s, 0.05 ps, 1.5%; branch 3 at q = (0, 1/7, 1/5), ×2, 48 cm⁻¹, 2.8 km/s, 0.10 ps, 1.4%. The modes nearest Γ also stand for the longer waves that the mesh misses, so their shares, and those of the lowest frequencies, depend on the mesh. The four-phonon rates are sampled at random, so the lifetime and share of a mode that is scattered mostly that way can be far off.", "It would be 13% higher without four-phonon scattering, the same with one isotope of each element, and the same by relaxation times. Tunnelling between modes gives 100% of it, or 3.6 W/(m K), which is left out of the shares of the heat above. In grains of 100 nm, whose walls scatter every phonon, it is 3.65 W/(m K), or 100% as much. That includes 3.6 W/(m K) of tunnelling, which was calculated again with the walls' scattering added to the modes' widths. Of the heat in those grains, tunnelling aside, half is carried below 42 cm⁻¹ and nine tenths below 493, and the lowest three branches carry 63%. Tunnelling isn't calculated again for the mean values without four-phonon scattering and with one isotope of each element, but is held at 3.6 W/(m K).", "By the fitted force constants, the lowest optical mode at Γ is 52 cm⁻¹, with 61% of its kinetic energy on S (45% on S2 and 16% on S1) and 30% on C (12% on C4 and 11% on C3); and the lowest mode of the waves that double the cell, at q = (1/2, 0, 0), is 26 cm⁻¹, moving the atoms mostly along b, with 48% of its kinetic energy on S (25% on S2 and 23% on S1) and 47% on C (10% on C4). Under 40 cm⁻¹ the fit can be off by tens of cm⁻¹, and can hide a weak instability. A mode can be low because its atoms are heavy, so these shares needn't show which atom is held most loosely.", "At 300 K its phonons are strongly damped. Heat then also shifts their frequencies, which is left out, and can change the value by a third or more. The widths and the four-phonon share may be too high, and the conductivity too low, since the crystal has stiff bonds, with phonons up to 3136 cm⁻¹, and where such bonds swing, as in a molecular ion, this method can overstate four-phonon scattering. Hydrogen's zero-point motion is large, and its effect on the force constants is left out. In our test, r²SCAN gave LiH 1.5 times its measured conductivity, and NaH 3 times a pressed pellet's.", "In its harmonic spectrum, by frozen waves, a mode at Γ or on the zone's boundary is too soft, beside the calculation's noise, to be sure of its frequency or that it's real.", "The remaining notes are on the crystal's structure and ground state.", "Its volume ends 5% smaller than in the measured structure from which it began. The calculation leaves out thermal and zero-point expansion.", "In our tests on crystals of molecules, so narrow a gap in r²SCAN+rVV10 was typically 25 to 40% narrower than HSE06's, which may itself be too narrow."]}, "run_times": {"this_property": ["Drawing of randomly displaced supercells: 8 s on 4 vCPUs (Intel Xeon).", "r²SCAN+rVV10 single point, 146 runs: from 5 s (78 atoms, 2×2×2 k-mesh) to 25 s (130 atoms, 9 k-points) on 16 vCPUs, summing to 25 min.", "r²SCAN DFPT permittivity and Born charges with their ground state (26 atoms, 60 k-points, further k-points of its own for the field's response): 15 s on 16 vCPUs (Intel Xeon).", "phono3py and FourPhonon, phonon Boltzmann transport with three-phonon scattering and randomly sampled four-phonon processes, after a fit of force constants to given forces (26 atoms, 245 three-phonon q-points): 28 min on 16 vCPUs (AMD EPYC).", "Together these used 14 vCPU-hours."]}}